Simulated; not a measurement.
{"material": "amorphous Hf₅₇Al₃₁Zr₁₂ oxide", "family": "amorphous high-κ oxides", "design": {"base": "Hf", "second": "Zr", "second_percent": 12, "third": "Al", "third_percent": 31, "fourth": null, "fourth_percent": 0, "nitrogen": 0}, "nominal_atomic_percent": {"Al": 10.9, "Hf": 20.04, "O": 64.85, "Zr": 4.22}, "method": "One cell of this glass, which learned potentials quenched from the melt and DFT then relaxed. One cell's values scatter about the glass's. Springs kept the hot anions from pairing. So fast a quench leaves more disorder than a real glass has, and the composition may really crystallise or unmix. VASP then calculated the cells in r²SCAN+rVV10 at one k-point, without spin. A cell counts as relaxed if no force is over 0.15 eV/Å. A learned potential proposes how the ions follow a strain or a field, and directions in which it slides are pinned. That can leave one cell's modulus a fifth too high. The moduli are Voigt's averages, an upper bound. Neighbours are counted within 1.32 times the cation's usual distance to its three nearest anions, and their means are over the cations. The mean bond length averages each kind of bond's median. The formation energy is from the elements' crystals and molecules, whose runs had their own cutoff and k-meshes, with no correction. The electrons' responses are plain r²SCAN's. The spectrum is of independent electrons on a finer mesh, with the empty bands raised by HSE06's shift. Tauc's line is fitted where α is 30,000 to 200,000 per cm, and no gap is given where it ends well below the cells' lowest transitions. The index is at 633 nm, from ε∞ in a finite field, with that spectrum's dispersion.", "check_against_measurements": {"summary": "Against measurements on dense films and bulk glasses of oxides and oxynitrides, this method's mean error, and its root-mean-square error in a change, were: density 1% low and 5% (45 cases); Young's modulus 18% low and 21% (29 cases); index 1% high and 3% (34 cases); dielectric constant κ 3% low and 37% (76 cases); Tauc gap 13% low and 23% (31 cases, and 1 with no value). Over amorphous materials of all sorts, they were 1% high and 2% for 50 bond lengths, and 1% high and 13% for 53 coordination numbers. No formation energy or thermal conductivity was compared.", "properties": {"density": {"bar": "met", "least_change_taken_as_resolved": "12%"}, "Young's modulus": {"bar": "missed, with an error in a change of 21% (23% among films), against a bar of 11% and 64% for predicting no change", "least_change_taken_as_resolved": "26%"}, "refractive index": {"bar": "missed, with an error in a change of 4.1% among films, against a bar of 3.5% and 19% for predicting no change", "least_change_taken_as_resolved": "7%"}, "dielectric constant κ": {"bar": "missed, with an error in a change of 37% (45% among films), against a bar of 15% and 90% for predicting no change", "least_change_taken_as_resolved": "57%"}, "Tauc gap": {"bar": "missed, with an error in a change of 23%, against a bar of 9% and 39% for predicting no change", "least_change_taken_as_resolved": "26%"}, "mean bond length": {"bar": "missed, with an error in a change of 2.7% among films, against a bar of 2% and 22% for predicting no change", "least_change_taken_as_resolved": "4%"}, "mean coordination number": {"bar": "missed, with an error in a change of 13% (15% among films), against a bar of 10% and 69% for predicting no change", "least_change_taken_as_resolved": "17%"}}}, "atoms_in_the_cell": {"Al": 10, "Hf": 20, "O": 63, "Zr": 4}, "density_g_per_cm3": 7.637, "youngs_modulus_gpa": 178.381, "mean_coordination": 6.0, "mean_bond_length_angstrom": 2.046, "formation_energy_ev_per_atom": -3.584, "bulk_modulus_gpa": 140.609, "shear_modulus_gpa": 69.217, "failures": [], "structure_from_the_learned_potential": {"cubic_cell_side_angstrom": 10.437, "positions_angstrom": {"Al": [[1.967, 2.56, 6.344], [1.749, 5.386, 7.763], [7.049, 3.73, 8.572], [3.324, 7.006, 2.628], [3.363, 3.168, 3.878], [5.327, 5.669, 0.771], [6.686, 6.861, 9.341], [3.002, 0.49, 3.562], [9.0, 8.749, 10.309], [6.047, 1.575, 3.802]], "Hf": [[8.315, 6.129, 2.078], [8.69, 3.318, 4.233], [10.099, 0.191, 4.788], [3.856, 2.794, 9.262], [3.728, 10.146, 0.921], [9.474, 1.597, 7.429], [10.261, 8.195, 7.124], [0.588, 6.385, 10.408], [3.577, 7.966, 8.861], [6.149, 2.839, 1.134], [9.757, 3.688, 9.783], [5.577, 8.844, 3.553], [8.991, 0.749, 1.754], [1.14, 0.304, 9.476], [6.514, 10.253, 9.401], [2.885, 7.896, 5.554], [0.634, 5.363, 4.746], [0.626, 8.235, 2.838], [7.052, 10.33, 6.077], [3.97, 0.38, 6.524]], "O": [[0.09, 10.172, 7.849], [7.825, 5.317, 3.943], [1.953, 4.244, 3.672], [0.278, 5.083, 8.689], [2.121, 6.672, 9.066], [9.934, 4.506, 2.936], [7.833, 0.575, 8.012], [1.69, 4.277, 6.307], [2.911, 9.176, 7.274], [6.928, 10.392, 3.955], [5.336, 1.33, 10.359], [4.293, 8.388, 1.944], [4.899, 6.65, 9.675], [7.382, 1.869, 2.393], [8.646, 3.324, 7.986], [2.935, 1.738, 7.628], [10.158, 10.168, 0.26], [4.866, 9.249, 9.953], [2.09, 9.808, 2.491], [9.237, 5.341, 0.394], [9.689, 9.766, 3.004], [1.96, 6.982, 3.919], [0.572, 1.586, 6.023], [3.887, 6.802, 7.042], [3.675, 9.699, 4.801], [6.697, 5.428, 8.307], [8.873, 6.891, 6.806], [6.682, 4.647, 1.915], [4.237, 4.22, 5.173], [10.133, 7.873, 9.17], [8.914, 9.29, 5.838], [5.509, 1.165, 5.52], [7.514, 8.402, 9.132], [7.555, 3.184, 10.179], [7.742, 10.03, 0.596], [2.987, 1.766, 5.035], [8.53, 1.433, 5.571], [1.221, 6.76, 6.474], [1.189, 4.326, 0.522], [5.515, 10.098, 7.567], [9.99, 1.834, 3.407], [4.352, 7.264, 4.246], [5.495, 3.118, 7.982], [1.006, 9.13, 5.097], [6.365, 8.497, 5.544], [6.911, 6.607, 0.613], [6.232, 5.799, 5.693], [2.488, 2.003, 2.669], [6.751, 3.14, 4.559], [4.792, 4.027, 0.14], [7.083, 7.577, 3.109], [4.93, 2.951, 2.982], [1.783, 7.094, 1.507], [4.351, 5.645, 2.239], [9.675, 4.233, 5.577], [9.772, 6.975, 3.944], [4.684, 0.393, 2.744], [2.375, 9.224, 10.044], [0.41, 2.154, 8.831], [2.718, 1.374, 10.337], [3.224, 4.4, 8.277], [9.625, 7.684, 1.274], [9.934, 2.297, 0.887]], "Zr": [[5.754, 4.878, 3.857], [7.819, 7.071, 5.172], [0.921, 3.209, 2.124], [4.893, 5.011, 6.973]]}}, "structure_relaxed_by_dft": {"cubic_cell_side_angstrom": 10.426, "positions_angstrom": {"Al": [[1.964, 2.56, 6.34], [1.747, 5.391, 7.757], [7.034, 3.708, 8.569], [3.315, 6.991, 2.628], [3.366, 3.169, 3.872], [5.334, 5.674, 0.768], [6.695, 6.855, 9.319], [3.006, 0.492, 3.562], [8.986, 8.751, 10.299], [6.047, 1.574, 3.8]], "Hf": [[8.318, 6.113, 2.089], [8.675, 3.296, 4.206], [10.095, 0.172, 4.783], [3.833, 2.807, 9.27], [3.721, 10.152, 0.916], [9.457, 1.622, 7.393], [10.237, 8.179, 7.117], [0.593, 6.383, 10.396], [3.572, 7.973, 8.85], [6.143, 2.84, 1.148], [9.741, 3.686, 9.766], [5.564, 8.833, 3.547], [9.004, 0.75, 1.752], [1.137, 0.299, 9.434], [6.499, 10.267, 9.391], [2.878, 7.884, 5.548], [0.622, 5.346, 4.743], [0.622, 8.224, 2.834], [7.039, 10.314, 6.073], [3.955, 0.382, 6.516]], "O": [[0.061, 10.17, 7.811], [7.831, 5.3, 3.959], [1.953, 4.238, 3.669], [0.276, 5.086, 8.683], [2.119, 6.677, 9.055], [9.927, 4.498, 2.934], [7.817, 0.594, 7.997], [1.694, 4.278, 6.304], [2.89, 9.176, 7.268], [6.928, 10.374, 3.941], [5.32, 1.336, 10.364], [4.271, 8.384, 1.946], [4.902, 6.656, 9.662], [7.406, 1.893, 2.406], [8.631, 3.336, 7.974], [2.925, 1.742, 7.631], [10.151, 10.163, 0.252], [4.86, 9.252, 9.945], [2.076, 9.793, 2.514], [9.248, 5.325, 0.415], [9.674, 9.744, 3.0], [1.954, 6.964, 3.915], [0.579, 1.58, 6.002], [3.884, 6.801, 7.033], [3.673, 9.684, 4.795], [6.677, 5.405, 8.306], [8.861, 6.855, 6.81], [6.689, 4.648, 1.925], [4.23, 4.216, 5.169], [10.119, 7.878, 9.158], [8.889, 9.249, 5.82], [5.502, 1.154, 5.504], [7.505, 8.41, 9.119], [7.551, 3.173, 10.175], [7.732, 10.037, 0.596], [2.984, 1.766, 5.031], [8.517, 1.41, 5.542], [1.217, 6.752, 6.469], [1.218, 4.327, 0.516], [5.498, 10.09, 7.563], [10.011, 1.814, 3.393], [4.342, 7.245, 4.239], [5.478, 3.098, 7.989], [1.001, 9.101, 5.094], [6.336, 8.491, 5.538], [6.927, 6.588, 0.598], [6.224, 5.807, 5.699], [2.509, 1.998, 2.654], [6.737, 3.144, 4.562], [4.796, 4.033, 0.145], [7.047, 7.536, 3.108], [4.931, 2.949, 2.977], [1.787, 7.084, 1.507], [4.358, 5.64, 2.237], [9.681, 4.174, 5.57], [9.758, 6.961, 3.938], [4.69, 0.393, 2.744], [2.366, 9.215, 10.037], [0.404, 2.152, 8.813], [2.698, 1.373, 10.327], [3.216, 4.411, 8.278], [9.616, 7.679, 1.266], [9.932, 2.3, 0.88]], "Zr": [[5.748, 4.899, 3.86], [7.813, 7.071, 5.172], [0.938, 3.204, 2.115], [4.893, 5.008, 6.975]]}}, "run_times": ["melt and quench on the learned potential PET-MAD-S 1.6 (with VASP's single points, to correct its pressure), 6 runs (97 to 102 atoms): 7,576 to 8,475 s each on 4 vCPUs (AMD EPYC).", "r²SCAN+rVV10 relaxation in VASP, 6 runs (97 to 102 atoms): 282 to 1,108 s each on 16 vCPUs (AMD EPYC, Intel Xeon).", "r²SCAN response to a field in VASP, 4 runs (97 to 102 atoms): 874 to 1,851 s each on 16 vCPUs (AMD EPYC, Intel Xeon).", "r²SCAN+rVV10 force constants in VASP, 4 runs (97 to 102 atoms): 512 to 4,314 s each on 16 vCPUs (AMD EPYC, Intel Xeon).", "r²SCAN+rVV10 elastic constants in VASP, 6 runs (97 to 102 atoms): 916 to 1,332 s each on 16 vCPUs (AMD EPYC, Intel Xeon).", "HSE06 levels in VASP, 4 runs (97 to 102 atoms): 140 to 232 s each on 16 vCPUs (AMD EPYC, Intel Xeon).", "r²SCAN optical spectrum in VASP, 4 runs (97 to 102 atoms): 481 to 895 s each on 16 vCPUs (AMD EPYC)."]}